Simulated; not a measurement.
{"formula": "NbPdSi", "space_group": "Pnma", "property": "vacancy", "of": {"defect": "Nb vacancy", "charge": 0}, "method": {"name": "r²SCAN supercell, relaxed in a fixed cell", "program": "dft", "known_error": "In 25 pure metals the vacancy's energy was 0.3 eV from the measured one on average and up to 1.1 eV off; no alloy or metallic compound was checked, and of magnetic compounds only two oxides, whose O vacancies were 0.3 and 0.9 eV too high."}, "notes": ["It is in a supercell of 48 atoms that repeats every 9.9 Å.", "In the compound the chemical potential of Nb is at most its element's, and wherever it is lower, the vacancy costs less by as much."], "structure": {"cell": {"a": 6.463, "b": 3.755, "c": 7.447}, "sites": [["Nb", "4c", 0.0275, 0.25, 0.1637], ["Pd", "4c", 0.1479, 0.25, 0.5624], ["Si", "4c", 0.2692, 0.25, 0.8697]], "relaxed_in": "r²SCAN", "starting_structure": "a calculated one from the Materials Project"}, "values": {"formation_energy_with_its_atom_put_in_its_element_eV": 2.34, "the_same_with_no_atom_moved_eV": 2.55, "element_as": "bcc Nb (space group Im-3m)", "change_of_net_moment_muB": 0.0}, "ground_state": {"method": "r²SCAN", "program": "dft", "energy_above_hull_meV_per_atom": 0, "magnetic_order": "none"}, "notes_on_the_results": {"notes": ["Relaxing moves the nearest atoms: 5 Si by 0.07 Å inwards on average; 6 Pd by 0.02 Å inwards on average; 2 Nb by 0.06 Å outwards.", "A learned potential (PET-OMat) gave DFT its first guess, and found no other low minimum by pushing the atoms around this vacancy."]}, "run_times": {"this_property": ["The learned potential PET-OMat, relaxations of a supercell with a vacancy (47 atoms, 1 defect position): 24 s on 16 vCPUs (AMD EPYC).", "r²SCAN relaxation in a fixed cell, 2 runs (3×3×3 k-mesh): 34 s (48 atoms, 4 steps) and 39 s (47 atoms, 5 steps) on 16 vCPUs (AMD EPYC).", "r²SCAN single point, 5 runs: from 13 s (12 atoms, 864 k-points) to 1.8 min (47 atoms, 6×6×6 k-mesh) on 16 vCPUs (AMD EPYC), summing to 4.5 min.", "r²SCAN single point (12 atoms, 108 k-points): 13 s on 4 vCPUs (AMD EPYC).", "Together these used 98 vCPU-minutes.", "Its runs, timed or not, include those on the perfect crystal, but not any shared ones behind its element's energy."]}}